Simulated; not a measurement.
{"formula": "Sc5Co2Al4", "space_group": "Pbam", "property": "plasma frequency and Fermi velocity", "method": {"name": "r²SCAN", "program": "The DFT code and BoltzTraP2 26.3.1", "known_error": "In our tests on 28 metals, its plasma frequencies missed the measured ones by 13% in the median and were mostly too high, most of all in the magnets Fe and FeSn, at 1.7 and 2.6 times the measured."}, "notes": ["BoltzTraP2 interpolated the bands from 1106 irreducible k-points. The sums over the Fermi surface are at 300 K, without spin–orbit coupling. The plasma frequency is Drude's, unscreened. All electrons are taken to have one mean free path λ, which isn't calculated. Correlations that make electrons heavier are left out.", "These are the figures of the magnetic order that is given, and can change much with that order.", "The remaining notes are on the crystal's structure and ground state.", "r²SCAN puts the magnetic metals Cr, Fe and Co too low in energy beside many of their compounds, so one that has been made can seem unstable, most of all where that element is among its competing phases.", "r²SCAN can give a metal moments that are too large, or that the real one lacks, and can choose the wrong order."], "structure": {"cell": {"a": 7.307, "b": 16.67, "c": 3.206}, "sites": [["Sc", "2a", 0, 0, 0], ["Sc", "4g", 0.1221, 0.4165, 0], ["Sc", "4g", 0.2462, 0.2225, 0], ["Co", "4h", 0.0238, 0.3064, 0.5], ["Al", "4h", 0.067, 0.8478, 0.5], ["Al", "4h", 0.2077, 0.5743, 0.5]], "relaxed_in": "r²SCAN", "starting_structure": "a guess, made by putting other elements into another crystal's structure, and relaxing or resizing it with learned potentials"}, "values": {"plasma_frequency_eV": 2.65, "rms_fermi_velocity_1e5_m_per_s": 3.3, "resistivity_times_mean_free_path_1e-16_ohm_m2": 24.4, "lowest_plasma_frequency_eV": 1.68, "highest_plasma_frequency_eV": 3.55, "resistivity_times_mean_free_path_along_best_axis_1e-16_ohm_m2": 15.1, "resistivity_times_mean_free_path_along_worst_axis_1e-16_ohm_m2": 50.3}, "ground_state": {"method": "r²SCAN", "program": "dft", "energy_above_hull_meV_per_atom": 10, "magnetic_order": "antiferromagnetic"}, "notes_on_the_results": {"notes": ["The plasma frequency is 3.55 eV along c, 2.37 along a and 1.68 along b, with a root mean square of 2.65. On their own k-mesh, these sums have 0.44 states per eV and atom at the Fermi level.", "The resistivity times λ is 15.1 × 10⁻¹⁶ Ω m² along c, 27.2 along a and 50.3 along b, with a harmonic mean of 24.4."]}, "run_times": {"this_property": ["r²SCAN single point with band energies, 9 runs (22 atoms, 220 k-points, spin-polarised): from 61 s (bands at 61 k-points) to 1.9 min (bands at 320 k-points) on 16 vCPUs (AMD EPYC), summing to 14 min.", "BoltzTraP2, band interpolation and Boltzmann transport, 4 runs (22 atoms): from 4 s (22 bands, 61 irreducible k-points) to 11 s (24 bands, 1,106 irreducible k-points) on 4 vCPUs (AMD EPYC), summing to 25 s.", "Together these used 3.7 vCPU-hours."]}}